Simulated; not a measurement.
{"formula": "Mg2CoIn3", "space_group": "P6_3/mmc", "property": "orbital make-up of the electronic states", "method": {"name": "r²SCAN, with Löwdin's projections of the states", "program": "our DFT code", "known_error": "In our tests on 61 crystals, our DFT code and VASP agreed within 0.05 eV on a centre and 1 point on a share nine times in ten, but another choice of orbitals often changes a share by 10 to 60% of itself, and typically moves a centre by 0.1 eV, or by 0.3 for an early metal's d and 0.7 for a metal's p."}, "notes": ["Our DFT code projects the states on free atoms' orbitals, made orthogonal by Löwdin's method, and our own script averages over energy, so counts and shares are approximate.", "A shell's centre is the mean energy of the middle 80% of its filled states, over all its element's atoms, and its marks are the means around their 10% and 90% points. Its count includes its share of the bonds, so a formally empty shell has one too.", "Energies are from the Fermi level, and states are counted down to −12 eV, or −17 for In 5s and In 5p. A shell may have gaps between its marks, so its centre is a mean and needn't be a level. Weight in a distant band can pull a mark far out, and the centre too.", "Densities of states are of both spins, and are converged to about 5%, except beside narrow peaks and in dips. Those at the Fermi level are averaged over about 0.1 eV, so beside a steep edge they take in its tail.", "The rest of the states lies in shells that aren't named, such as most elements' outer s, or in no orbital, as between the atoms. Most metals' empty p shells aren't projected on, so their neighbours' counts and shares take in part of that weight.", "These states are calculated without spin–orbit coupling, which would split In 5p.", "The remaining notes are on the crystal's structure and ground state.", "r²SCAN puts the magnetic metals Cr, Fe and Co too low in energy beside many of their compounds, so one that has been made can seem unstable, most of all where that element is among its competing phases.", "r²SCAN can give a metal moments that are too large, or that the real one lacks, and can choose the wrong order."], "caution": "The crystal's structure or ground state is in some doubt; see the notes after the results.", "values": {"filled_shells": {"Co 3d": {"electrons_per_atom": 8.0, "centre_eV": -1.64, "lower_mark_eV": -2.9, "upper_mark_eV": -0.5}, "In 5s": {"electrons_per_atom": 1.2, "centre_eV": -5.83, "lower_mark_eV": -9.1, "upper_mark_eV": -1.5}, "In 5p": {"electrons_per_atom": 2.7, "centre_eV": -3.4, "lower_mark_eV": -7.4, "upper_mark_eV": -0.7}}, "states_at_the_fermi_level_per_eV_per_atom": 0.4, "mean_states_per_eV_per_atom_in_ranges_from_the_fermi_level": {"−1.5 to 0 eV": 0.68, "−0.3 to 0 eV": 0.45, "0 to 0.3 eV": 0.44, "0 to 1.5 eV": 0.43}, "shares_at_the_fermi_level_percent": {"Co 3d": 41, "In 5p": 36, "In 5s": 6, "the rest": 16}, "states_at_the_fermi_level_per_eV_per_atom_of_its_element": {"Co 3d": 0.98, "In 5s": 0.05, "In 5p": 0.29}}, "structure": {"cell": {"a": 5.872, "c": 8.368}, "sites": [["Mg", "4f", "1/3", "2/3", 0.0576], ["Co", "2a", 0, 0, 0], ["In", "6h", 0.8344, 0.6688, 0.25]], "relaxed_in": "r²SCAN", "starting_structure": "a guess, made by putting other elements into a known structure and scaling its cell"}, "ground_state": {"method": "r²SCAN", "program": "our DFT code", "energy_above_hull_meV_per_atom": 198, "magnetic_order": "antiferromagnetic"}, "notes_on_the_results": {"notes": ["Within 1.5 eV of the Fermi level the density of states, per eV and atom and averaged over about 0.1 eV, is highest (0.95) at −1.00 eV. It stays above half of that from −2.93 to −0.18 eV, which reaches beyond those 1.5 eV. Within 1.5 eV of the Fermi level it is lowest (0.39) at +0.80 eV.", "The remaining notes are on the crystal's structure and ground state.", "In its magnetic order, a distortion strains the crystal by up to 0.6% and shifts atoms by up to 0.02 Å, which is averaged out in the structure that is given."]}, "run_times": {"this_property": ["Our DFT code, r²SCAN single point with density of states (24 atoms, 120 k-points, 616-point k-mesh for the density of states, spin-polarised): 4.5 min on 16 vCPUs (AMD EPYC)."]}}